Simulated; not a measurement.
{"title": "Electromigration: the electrons' wind on Si as it jumps into a vacancy of Ta2Si", "method": "Plane-wave PAW DFT, at 570 eV with a Fermi–Dirac smearing of 0.1 eV and no spin–orbit coupling, in a cell of 96 sites at the cold lattice. r²SCAN relaxed this named jump's ends, from shaken starts, and its path, by a nudged elastic band of five images that also tried three routes to the side, and searched its start and top for lower electronic states. Other routes through the crystal weren't searched here. On a spline through that band, and with no further relaxation, 9 images (half of them by symmetry) gave self-consistent Hamiltonians on 4×4×4 k-points, which the program projected on s, p and d orbitals on 2×2×2. The highest energy is that of a parabola through the top three. The wind is from our own script, and not from that program. It sets each Hamiltonian into the infinite crystal, solves for the scattered waves at the Fermi level (broadened by 0.06 eV) to all orders, fills them as a current would with one relaxation time for all, and sums their work on the atom and its yielding neighbours. Between images it interpolates the Hamiltonians by a cubic, and takes more points of that wherever the force peaks. PBEsol, RPBE and LAK take the same path, scaled to each one's own volume of the crystal, and start from the same spin state. This is a jump in the bulk, whereas atoms in a thin line mostly move along its boundaries and faces. LAK's energies aren't given.", "our tests": "From cells of 64 sites to ones of 108 or 125, r²SCAN's K changed by 1 to 11% for the own atoms of Al, Cu and Mo, by 9 µΩ·cm (over half of a value near zero) for Rh's, and by 40% for Ni in NiAl. From about 100 sites to twice as many, it changed by 7% for that jump and by 4% for one of Al in CuAl2. Twice as many images changed it by 2% or less for Mn in Cu and Nb in Al3Nb, by 3 and 12 µΩ·cm (17% and nearly all, of values near zero) for Ir in IrAl and Rh in RhSi, and by 6 to 48% for Co in Cu, Rh, Ir, W and Co2Si, whose electronic state seems to switch on the way. A band of 11 images changed it by at most 5% in five crooked jumps, and twice the broadening raised Mo's by 11%. On unrelaxed jumps in PBEsol, a rough second route through the program's own linear response gave the force at the top within about 15% in Cu and Al and 35% in Mo. The single relaxation time is untested, and matters most where electrons and holes nearly cancel.", "lab check": "This method missed its lab check. Against 14 firmly measured effective charges times resistivities, nearly all in noble or simple metals, the main method had the wrong sign in 1 (sodium, whose cold cell distorted), and erred by a factor of 1.7 on average, with a wrong sign counted as tenfold. Against 14 less certain ones it had the wrong sign in 4, and the factor was 3.3. In transition metals its sign was wrong in 3 of 4. Most measurements include the direct force, and laboratories differ severalfold. We found none for Ru, Mo, Rh, Ir, W or a compound.", "host": {"formula": "Ta2Si", "structure": "CuAl2 type", "space group": "I4/mcm (140)", "a, b and c in r²SCAN, Å": [6.166, 6.166, 5.052]}, "jump": {"sites": "from the Si site to another", "length, Å": 2.53, "in units of a, b and c": [0.0, 0.0, 0.5], "its path, in r²SCAN": "With its copies this jump leads only along chains."}, "result": {"about": "K is the current's work over the whole jump, divided by the jump's length, the charge e and the current density. It's negative where the atom is pushed along the electrons' flow, towards the anode, and K over the metal's resistivity is the wind's part of this jump's effective charge Z*. The field's direct force isn't in it. An element's measured Z* combines all the jumps that carry it through the crystal, and a solute's also has the flow of vacancies around it.", "the wind's coefficient K, in µΩ·cm, for a current along the jump": {"r²SCAN": 1, "PBEsol": -6, "RPBE": -4, "LAK": 13}, "K with the Fermi level 0.05 eV lower and higher, in r²SCAN": [-31, 21], "direction": "The direction is uncertain, as a value lies within 20 µΩ·cm of zero or changes sign with the Fermi level. K's real sign may be the opposite, since this method often had the wrong sign against the few, uncertain measurements in transition metals.", "the size of its mean force at 10 MA/cm², in r²SCAN, eV/µm": 0.001, "the highest energy over the start, with no current, eV": {"r²SCAN": 1.41, "PBEsol": 1.38, "RPBE": 1.28}, "rates": {"about": "The common logarithm of (kT/h) exp(−E/kT), per second, for this jump once the vacancy is there, with the highest energy as E. The prefactor is assumed, so it may be a power of ten or two off. In our tests, larger cells changed such barriers by up to 7%, or by up to about 2.5 powers of ten at 105 °C.", "105 °C": {"r²SCAN": -5.9, "PBEsol": -5.5, "RPBE": -4.2}, "400 °C": {"r²SCAN": 2.6, "PBEsol": 2.8, "RPBE": 3.6}}}, "along the path, in r²SCAN": {"the atom's progress along the jump at each image, Å": [0.03, 0.27, 0.57, 0.91, 1.26, 1.61, 1.96, 2.26, 2.49], "energy at each image, eV": [0.0, 0.17, 0.65, 1.19, 1.41, 1.19, 0.65, 0.17, 0.0], "K in each stretch between images, µΩ·cm": [15, 13, 9, -26, -26, 9, 13, 15], "its nearest atoms in r²SCAN, Å": {"at the start": ["1 Si at 2.56", "4 Ta at 2.58", "1 Ta at 2.64", "3 Ta at 2.65"], "at the top": ["4 Ta at 2.45"]}, "the whole defect's resistivity, µΩ·cm per at.%": {"by our script, with Ziman's formula, along the jump": {"at the start": 23.0, "at the middle image": 33.3}}}, "series": ["The electrons' wind on the host atoms in conductors for wiring"], "structures, in r²SCAN": {"crystal": {"primitive vectors, Å": [[-3.0832, 3.0832, 2.5259], [3.0832, -3.0832, 2.5259], [3.0832, 3.0832, -2.5259]], "atoms, Å": ["Ta 2.0756 1.0075 0", "Ta 2.0756 -1.0075 2.5259", "Ta 1.0075 2.0756 2.5259", "Ta 1.0075 4.0907 0", "Si 0 0 3.7888", "Si 0 0 1.2629"], "supercell, in primitive vectors": [[0, 2, 2], [-2, 0, -2], [-1, -1, 2]]}, "the jump's two sites, Å": [[0.0, 0.0, 3.7888], [0.0, 0.0, 6.3146]], "the atom and its nearest at the start, from its first site": ["Si 0 -0.002 0.034", "Si -0.002 0.001 -2.522", "Ta 2.025 0.971 1.304", "Ta 0.971 -2.026 1.305", "Ta -0.97 2.025 1.302", "Ta -2.027 -0.972 1.303", "Ta -1.005 -2.076 -1.264", "Ta -2.075 1.005 -1.262", "Ta 2.075 -1.004 -1.266", "Ta 1.004 2.075 -1.264", "Si 3.057 -3.071 0.014", "Si -3.074 -3.057 0.014", "Si 3.07 3.058 0.014", "Si -3.058 3.073 0.015", "Ta -0.97 -2.024 3.749", "Ta 2.027 -0.971 3.75", "Ta 0.97 2.025 3.75", "Ta -2.026 0.972 3.753"], "the atom and its nearest at the top, from its first site": ["Si 0 0 1.263", "Ta -1.043 2.221 1.262", "Ta 1.043 -2.22 1.264", "Ta -2.221 -1.043 1.263", "Ta 2.221 1.043 1.263", "Ta 0.977 2.008 3.705", "Ta -0.976 -2.008 -1.179", "Ta -0.977 -2.009 3.706", "Ta -2.008 0.976 3.707", "Ta 2.01 -0.977 3.705", "Ta -2.01 0.977 -1.179", "Ta 2.008 -0.976 -1.181", "Ta 0.977 2.009 -1.18", "Si 0.002 0 5.001", "Si -0.002 0 -2.475", "Ta 1.048 4.099 1.264", "Ta -4.098 1.048 1.262", "Ta 4.098 -1.048 1.264", "Ta -1.048 -4.099 1.262"]}, "run_times": ["r²SCAN relaxation of the perfect crystal (6 atoms): 27 s on 8 vCPUs (AMD EPYC).", "r²SCAN relaxations and nudged elastic band in the DFT code (95 atoms): 9,051 s on 16 vCPUs (Intel Xeon).", "r²SCAN single points along a jump, with their models in local orbitals, in the DFT code (95 atoms): 2,759 s on 16 vCPUs (Intel Xeon 6975P-C).", "PBEsol stresses of the perfect crystal, for its volume, in the DFT code (6 atoms): 37 s on 8 vCPUs (AMD EPYC).", "PBEsol single points along a jump, with their models in local orbitals, in the DFT code (95 atoms): 1,484 s on 16 vCPUs (AMD EPYC).", "RPBE stresses of the perfect crystal, for its volume, in the DFT code (6 atoms): 36 s on 8 vCPUs (AMD EPYC).", "RPBE single points along a jump, with their models in local orbitals, in the DFT code (95 atoms): 2,864 s on 16 vCPUs (Intel Xeon).", "LAK stresses of the perfect crystal, for its volume, in the DFT code (6 atoms): 70 s on 8 vCPUs (AMD EPYC).", "LAK single points along a jump, with their models in local orbitals, in the DFT code (95 atoms): 3,827 s on 16 vCPUs (AMD EPYC 9755).", "r²SCAN residual resistivity in the DFT code (95 atoms): 294 s on 16 vCPUs (Intel Xeon)."]}